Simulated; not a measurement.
{"formula": "La2NiO4", "space_group": "I4/mmm", "property": "surface energy and band edges", "of": {"face": "(1 0 3)", "termination": "half a plane of O, with O at 0.09 Å and La at 1.16 Å beneath it as cut"}, "method": {"name": "r²SCAN+U (U = 2.4 eV on Ni) on a slab", "program": "dft", "known_error": "Magnets with a gap are untested, and on ten faces of other crystals ionisation energies were on average 0.8 eV too low in r²SCAN and 0.4 eV off in HSE06, and up to 1.7 and 1.1 too low. No slab in those tests had a U."}, "notes": ["The slab was started in the crystal's magnetic order, and no other was tried at the face.", "The moments are sizes, for each element's outermost atoms, however deep those lie. Each is within a sphere whose radius is about 0.4 of its atom's shortest bond, so a change in that bond at the face changes the value by that alone.", "The cut leaves half of one plane on each side, and a face that ends in a whole plane can have very different values.", "The cut breaks 24.1 La–O (2.59 to 2.80 Å) and 9.0 Ni–O (1.94 to 2.22 Å) bonds per nm², for the two new faces together.", "With a U, the d or f electrons at a face may have several states, and no other was sought.", "The slab is bare and stoichiometric. A learned potential (PET-OMat) chose its cut and starting positions, from which r²SCAN+U relaxed it, with its middle held. A reconstruction may have been missed.", "The remaining notes are on the crystal's structure and ground state.", "A measured crystal that otherwise matches it is reported with a distortion to a lower symmetry, which the calculated one lacks.", "A real form can lie above another if it is made at high pressure or temperature. DFT can also misrank two forms, as r²SCAN puts rutile above anatase, and hcp Co above bcc.", "In our tests on oxides of divalent Mn or Ni, the gap in r²SCAN with a U was mostly too narrow, by up to 1.8 eV.", "r²SCAN+U can choose the wrong magnetic order, or give one to a crystal that really has none."], "caution": "Some of these results are doubtful; see the notes after them.", "values": {"surface_energy_J_per_m2": 1.1, "ionisation_energy_eV": 4.65, "electron_affinity_eV": 2.91, "gap_at_face_eV": 1.73, "tensile_surface_stress_averaged_over_directions_N_per_m": -0.5, "outer_atoms_move_out_from_slab_middle_A": {"O": -0.03}, "moment_within_spheres_of_topmost_atoms_μB": {"Ni": 1.54}, "their_moment_within_spheres_in_the_crystal_μB": {"Ni": 1.6}}, "structure": {"cell": {"a": 3.887, "c": 12.509}, "sites": [["La", "4e", 0, 0, 0.3637], ["Ni", "2a", 0, 0, 0], ["O", "4c", 0, 0.5, 0], ["O", "4e", 0, 0, 0.1776]], "relaxed_in": "r²SCAN+U (U = 2.4 eV on Ni)", "starting_structure": "a calculated one from the Materials Project", "slab": {"atoms": 84, "thickness_A": 17.1, "surface_cell": {"a": 7.77, "b": 8.77, "gamma": 77.2}}}, "ground_state": {"method": "r²SCAN+U", "program": "dft", "energy_above_hull_meV_per_atom": 16, "magnetic_order": "antiferromagnetic"}, "notes_on_the_results": {"notes": ["Relaxed in a learned potential, the crystal itself gains a little by distorting, which may have lowered this surface energy by up to 0.06 J/m².", "A calculation of the band edges in HSE06 failed.", "The surface stress isn't converged with thickness: a thinner slab gives -0.3 N/m.", "The remaining notes are on the crystal's structure and ground state.", "Another structure of this formula, a measured one (COD 1006044) in space group Cmce, lies 6 meV per atom below the crystal."]}, "run_times": {"this_property": ["The learned potential PET-OMat, first guess at the structure, which DFT may not use (14 atoms): 7 s on 4 vCPUs (Intel Xeon).", "The learned potential PET-OMat, screening and relaxations of candidate slabs, 4 runs: from 49 s (at most 96 atoms, 1 face) to 3.5 min (at most 96 atoms, 10 faces) on 16 vCPUs, summing to 9.3 min.", "r²SCAN+U single point, 8 runs (spin-polarised, cell with vacuum): from 74 s (56 atoms, 4 k-points) to 10 min (70 atoms, 9 k-points) on 16 vCPUs, summing to 36 min.", "r²SCAN+U single point, 5 runs (spin-polarised): from 21 s (14 atoms, 4×4×4 k-mesh) to 2.4 min (28 atoms, 16 k-points, cell with vacuum) on 4 vCPUs (AMD EPYC), summing to 5.2 min.", "r²SCAN+U relaxation in a fixed cell, 6 runs (spin-polarised, cell with vacuum): from 81 s (42 atoms, 9 k-points, 3 steps) to 28 min (70 atoms, 9 k-points, 9 steps) on 16 vCPUs (AMD EPYC), summing to 76 min.", "r²SCAN+U single point with band energies, 2 runs (9 k-points, bands at 20 k-points, spin-polarised, cell with vacuum): 8.5 min (84 atoms) and 8.5 min (70 atoms) on 32 vCPUs.", "r²SCAN+U single point with band energies (14 atoms, 36 k-points, bands at 1 k-point, spin-polarised): 11 s on 4 vCPUs (AMD EPYC).", "r²SCAN+U single point with band energies (42 atoms, 16 k-points, bands at 28 k-points, spin-polarised, cell with vacuum): 2.6 min on 16 vCPUs (AMD EPYC).", "HSE06 single point with band energies (14 atoms, 36 k-points, bands at 2 k-points, spin-polarised): 1.9 min on 16 vCPUs (AMD EPYC).", "HSE06 single point, 2 runs (spin-polarised, cell with vacuum): 21 min (28 atoms, 9 k-points) and 34 min (42 atoms, 4 k-points) on 16 vCPUs (AMD EPYC).", "HSE06 single point, unfinished (56 atoms, 4 k-points, spin-polarised, cell with vacuum): 5.0 h on 16 vCPUs (AMD EPYC).", "Together these used 138 vCPU-hours.", "These runs were for 3 cuts of its faces together."]}}